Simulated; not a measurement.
{"conductor": "RuSi (CsCl type)", "space_group": "Pm-3m (221)", "shape": "a free-standing (100) film with both faces ending in Si", "atoms_in_the_bare_cut's_repeat": "Ru2Si3", "nominal_thickness_nm_at_r²SCAN's_lattice": 0.73, "series": ["The (100) films of RuSi (CsCl type) with both faces ending in Si", "Conductors' bare films of about 0.7 nm in thickness"], "about": "The ballistic conductance counts the channels that are open along the current, with the atoms at rest. It's the most that this perfect periodic structure could pass, with ideal contacts, and isn't a resistivity: a real line conducts far less once it's longer than a mean free path, and roughness can scatter its surface's states most.", "method": "Plane-wave PAW DFT in VASP, in r²SCAN, PBEsol and RPBE, at 450 eV, with the datasets Si and Ru_pv, about 15 Å of vacuum and no dipole correction. The structure is r²SCAN's, and in PBEsol and RPBE it's scaled evenly to that method's own bulk volume, without being relaxed again. The self-consistent run, which gives the work function, has a Gaussian smearing of 0.06 eV, and k-points that span 60 Å or more. In its fixed potential we took the bands and their slopes at 1456 k-points in r²SCAN, on a mesh that is 4 times as fine near the Fermi level. Our own script then continued each level linearly across its cell of that mesh, found the chemical potential at 300 K, and averaged the number of open channels over the electrons' energies. The bulk's values are calculated likewise, along the same direction. The nominal thickness is that of a layer that holds the conductor's atoms at the bulk's mean volume for an atom. The excess energy is at 0 K, over as much of the bulk crystal as its atoms make, with the rest as diamond Si. That is a lower bound, as the conductor may form a richer compound before it can stand beside that element. 1 fΩ m² is 10⁻¹⁵ Ω m², and one quantum is 77.5 µS.", "structure_found_by": "It's a flat cut through the crystal. It keeps r²SCAN's bulk lattice along its plane, in the shortest repeat. PBEsol relaxed all its atoms, both as cut and from a shaken start with no symmetry. The shaken one ended no lower, to within 4 meV, so r²SCAN then relaxed the other. Longer repeats and other packings weren't searched, so it needn't be the lowest form, and a real film might reconstruct or break up. r²SCAN's relaxation has 0.1 eV of smearing, and k-points that span 40 Å or more. With those it also tried a start with parallel moments and one with mixed signs. The cell is 0.063 eV lower with moments, so it was relaxed again with them, and the other methods start from those. Each method's final run also started from larger moments, whose state is taken, with no further relaxation, if it's over 3 meV lower. Another magnetic order may be lower still.", "tests": "Our sums gave free electrons' exact conductance within 1% in one, two and three dimensions, but they can miscount at a node or a small gap, usually upwards, unless the mesh there is very fine. Several metals' bulk conductances are within about 1% of those that a second code, our DFT code, gave by another method, and CoSi's and CuAl2's within 3%. A finer mesh moved most tested bulks' by at most about 1%. In seven films, of Cu, Ru, Mo, NiAl, MoP, CoSi and NbAs, a cutoff of 600 eV, 5 Å more vacuum, denser k-points or a finer mesh for the bands moved r²SCAN's conductance by at most 1.1%, its excess energy by 0.4% and its work function by 0.03 eV (0.7%). ", "lab_check": "The conductance hasn't been checked against measurements. The work functions missed our check, on 24 clean faces of ten elements, in films of 1.5 nm or more, against Derry, Kern and Worth's recommended values (as arXiv:1902.07811 quotes them). On average r²SCAN's were 0.28 eV (5.9%) off, PBEsol's 0.20 eV (4.2%) and RPBE's 0.41 eV (8.7%), mostly too low, where our mark was 5%. Their changes between faces were 38 to 43% off, against a mark of 35%, though about 89% had the right sign.", "doubts": ["Some of these results are doubtful; see the notes after them."], "results": {"r²SCAN": {"ballistic_conductance_along": {"[010]": {"in_quanta_of_2e2_over_h_per_nm_of_width": 5.9, "per_area_of_the_cross_section_per_fOhm_m2": 0.627, "the_bulk's_per_fOhm_m2": 0.433, "over_the_bulk's": 1.45, "quanta_with_the_chemical_potential_shifted_by_eV": {"-0.2": 5.28, "-0.1": 5.6, "+0.1": 5.9, "+0.2": 6.29}, "percent_in_the_up_spin": 43, "conductivity_over_the_bulk's_if_all_states_had_one_lifetime": 0.635}, "[011]": {"in_quanta_of_2e2_over_h_per_nm_of_width": 5.79, "per_area_of_the_cross_section_per_fOhm_m2": 0.615, "the_bulk's_per_fOhm_m2": 0.431, "over_the_bulk's": 1.43, "quanta_with_the_chemical_potential_shifted_by_eV": {"-0.2": 5.27, "-0.1": 5.56, "+0.1": 5.63, "+0.2": 5.93}, "percent_in_the_up_spin": 44, "conductivity_over_the_bulk's_if_all_states_had_one_lifetime": 0.635}}, "density_of_states_at_the_chemical_potential_per_eV_and_atom_of_the_conductor": 0.384, "the_bulk's_density_of_states": 0.118, "work_function_eV": 5.08, "excess_energy_eV_per_atom": 0.486, "excess_energy_per_nominal_surface_J_m2": 2.29, "moments_in_the_atoms'_spheres_muB": {"least": 0.0, "most": 0.17, "sum": 0.66}}, "PBEsol": {"lengths_scaled_by": 0.9982, "ballistic_conductance_along": {"[010]": {"in_quanta_of_2e2_over_h_per_nm_of_width": 8.74, "per_area_of_the_cross_section_per_fOhm_m2": 0.931, "the_bulk's_per_fOhm_m2": 0.455, "over_the_bulk's": 2.05, "quanta_with_the_chemical_potential_shifted_by_eV": {"-0.2": 8.34, "-0.1": 9.11, "+0.1": 8.24, "+0.2": 7.79}, "percent_in_the_up_spin": 46, "conductivity_over_the_bulk's_if_all_states_had_one_lifetime": 0.827}, "[011]": {"in_quanta_of_2e2_over_h_per_nm_of_width": 8.37, "per_area_of_the_cross_section_per_fOhm_m2": 0.891, "the_bulk's_per_fOhm_m2": 0.451, "over_the_bulk's": 1.97, "quanta_with_the_chemical_potential_shifted_by_eV": {"-0.2": 7.99, "-0.1": 8.68, "+0.1": 7.97, "+0.2": 7.4}, "percent_in_the_up_spin": 47, "conductivity_over_the_bulk's_if_all_states_had_one_lifetime": 0.827}}, "density_of_states_at_the_chemical_potential_per_eV_and_atom_of_the_conductor": 0.762, "the_bulk's_density_of_states": 0.129, "work_function_eV": 5.13, "excess_energy_eV_per_atom": 0.47, "excess_energy_per_nominal_surface_J_m2": 2.22, "moments_in_the_atoms'_spheres_muB": {"least": 0.0, "most": 0.12, "sum": 0.42}}, "RPBE": {"lengths_scaled_by": 1.011, "ballistic_conductance_along": {"[010]": {"in_quanta_of_2e2_over_h_per_nm_of_width": 8.17, "per_area_of_the_cross_section_per_fOhm_m2": 0.859, "the_bulk's_per_fOhm_m2": 0.444, "over_the_bulk's": 1.93, "quanta_with_the_chemical_potential_shifted_by_eV": {"-0.2": 7.93, "-0.1": 8.56, "+0.1": 7.76, "+0.2": 7.1}, "percent_in_the_up_spin": 44, "conductivity_over_the_bulk's_if_all_states_had_one_lifetime": 0.835}, "[011]": {"in_quanta_of_2e2_over_h_per_nm_of_width": 7.93, "per_area_of_the_cross_section_per_fOhm_m2": 0.834, "the_bulk's_per_fOhm_m2": 0.441, "over_the_bulk's": 1.89, "quanta_with_the_chemical_potential_shifted_by_eV": {"-0.2": 7.73, "-0.1": 8.25, "+0.1": 7.71, "+0.2": 6.93}, "percent_in_the_up_spin": 45, "conductivity_over_the_bulk's_if_all_states_had_one_lifetime": 0.835}}, "density_of_states_at_the_chemical_potential_per_eV_and_atom_of_the_conductor": 0.721, "the_bulk's_density_of_states": 0.135, "work_function_eV": 4.99, "excess_energy_eV_per_atom": 0.418, "excess_energy_per_nominal_surface_J_m2": 1.92, "moments_in_the_atoms'_spheres_muB": {"least": 0.0, "most": 0.13, "sum": 0.44}}, "PBEsol+SOC": {"no_result": "It's magnetic in PBEsol, and we added spin–orbit coupling only where there are no moments."}}, "agreement_on_the_conductance_per_area": {"[010]": {"range_across_methods_as_percent_of_their_mean": 38, "it_is": "above the bulk's in every method"}, "[011]": {"range_across_methods_as_percent_of_their_mean": 35, "it_is": "above the bulk's in every method"}}, "inside_the_film": {"about": "In r²SCAN. The shares of the conductance along [010] weigh each state by its projections on the atoms' spheres, which favour d orbitals.", "layers": 5, "spacings_of_the_top_layers_in_the_bulk_and_here_A": [[1.458, 1.454], [1.458, 1.467], [1.458, 1.467]], "percent_of_the_conductance_by_layer_from_the_top": [["Si", 20.3], ["Ru", 27.7], ["Si", 4.1], ["Ru", 27.7], ["Si", 20.3]]}, "structure_in_r²SCAN": {"repeat_A": [[2.9158, 0.0, 0.0], [0.0, 2.9158, 0.0]], "currents'_directions": {"[010]": [1.0, 0.0, 0.0], "[011]": [0.707, 0.707, 0.0]}, "atoms_A": [["Si", 1.458, 1.458, 7.48], ["Ru", 2.916, 2.916, 8.933], ["Si", 1.458, 1.458, 10.4], ["Ru", 2.916, 2.916, 11.867], ["Si", 1.458, 1.458, 13.32]], "their_moments_muB": [0.16, 0.18, 0.0, 0.18, 0.16]}, "notes_on_the_results": {"doubts": ["It has moments in r²SCAN, unlike the bulk in these runs. r²SCAN tends to overestimate a metal's moments, so they may be too large or spurious."]}, "run_times": ["r²SCAN relaxation of a bulk crystal, in VASP, 4 runs (2 atoms): 12 to 34 s each on 16 vCPUs (AMD EPYC, Intel Xeon).", "r²SCAN bands of a bulk crystal, in VASP (2 atoms): 191 s on 16 vCPUs (AMD EPYC).", "PBEsol relaxation of a bulk crystal, in VASP, 4 runs (2 atoms): 5 to 14 s each on 16 vCPUs (Intel Xeon).", "PBEsol bands of a bulk crystal, in VASP (2 atoms): 105 s on 16 vCPUs (Intel Xeon).", "RPBE relaxation of a bulk crystal, in VASP, 4 runs (2 atoms): 9 to 12 s each on 16 vCPUs (AMD EPYC, Intel Xeon).", "RPBE bands of a bulk crystal, in VASP (2 atoms): 84 s on 16 vCPUs (Intel Xeon).", "PBEsol bands with spin–orbit coupling of a bulk crystal, in VASP (2 atoms): 659 s on 16 vCPUs (AMD EPYC).", "PBEsol relaxation of a film, in VASP, 2 runs (5 atoms): 24 to 103 s each on 16 vCPUs (AMD EPYC, Intel Xeon).", "r²SCAN relaxation of a film, in VASP, 2 runs (5 atoms): 65 to 347 s each on 16 vCPUs (AMD EPYC, Intel Xeon).", "r²SCAN single point of a film, in VASP, 3 runs (5 atoms): 106 to 266 s each on 16 vCPUs (AMD EPYC, Intel Xeon).", "r²SCAN bands of a film, in VASP (5 atoms): 2,098 s on 16 vCPUs (AMD EPYC).", "r²SCAN single point of a bulk crystal, in VASP, 2 runs (2 atoms): 27 to 73 s each on 16 vCPUs (AMD EPYC).", "PBEsol bands of a film, in VASP (5 atoms): 1,264 s on 16 vCPUs (AMD EPYC).", "PBEsol single point of a film, in VASP (5 atoms): 107 s on 16 vCPUs (Intel Xeon).", "PBEsol single point of a bulk crystal, in VASP, 2 runs (2 atoms): 9 to 26 s each on 16 vCPUs (AMD EPYC, Intel Xeon).", "RPBE bands of a film, in VASP (5 atoms): 1,694 s on 16 vCPUs (AMD EPYC).", "RPBE single point of a film, in VASP (5 atoms): 105 s on 16 vCPUs (AMD EPYC).", "RPBE single point of a bulk crystal, in VASP, 2 runs (2 atoms): 9 to 21 s each on 16 vCPUs (AMD EPYC)."]}